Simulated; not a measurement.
{"formula": "BaFe(SeO4)2", "space_group": "P-1", "property": "lattice thermal conductivity", "of": {"temperature_K": 300}, "method": {"name": "the phonons' Boltzmann equation with three-phonon, four-phonon and isotope scattering but none by spins, and wave-like tunnelling between branches, on forces from r²SCAN+U", "program": "The DFT code, phono3py 4.13 and FourPhonon 1.3, with our own scripts for the force constants", "known_error": "In our test of r²SCAN near 300 K on 44 crystals that are bonded in three dimensions, it lay typically 13% above single crystals' measured values and 50% above polycrystals', and one in ten was off by a factor of 2. None of those was a metal or a magnet, or held hydrogen."}, "notes": ["The crystal is taken as perfectly ordered, and any mixing of its elements on one kind of site, as in a solid solution, would usually lower the conductivity, and greatly if their masses differ widely.", "The conductivity is a mean over directions, for the perfect lattice as it is at 0 K, whether or not that survives to this temperature.", "The force constants were fitted to the forces in 142 randomly displaced supercells, with Born charges found by perturbation theory with PBEsol+U, on the crystal as relaxed in that, with a U of 3.5 eV on Fe.", "The forces are those of the ferromagnetic state that was calculated, at 0 K. Heat that the spins carry is left out, and so is their scattering of phonons. That scattering would lower the lattice's part, above all where the spins are disordered. In our test at 300 K, MnF₂, MnO and MnTe, and NiO and Fe₂O₃ with a U, came out at 0.7 to 1.4 times their measured conductivities, but Cr₂O₃ at 3.4 times.", "The strongest bonds set the cubic forces' share, which says little of a loosely held atom.", "The carriers' medians are weighted by the heat that each mode carries, and that of the free path needn't be the product of the other two. These medians follow whichever modes still carry the heat, so more scattering can raise them.", "Branches are counted from the lowest at each wavevector.", "The phonons' mesh has 847 wavevectors, and a listed mode's share of the heat is that of all its equivalent wavevectors together. The modes nearest Γ also stand for the longer waves that the mesh misses, so their shares, and those of the lowest frequencies, depend on the mesh.", "Tunnelling between branches is in the conductivity, and is left out of the shares of the heat and of the medians.", "The heat capacity and the diffusivity too are the vibrations' alone.", "Wavevectors q are in the reciprocal axes of the conventional cell.", "The remaining notes are on the crystal's structure and ground state.", "The crystal's structure is within 0.1 Å of space group R-3.", "In our tests on oxides, the gap in r²SCAN with a U missed measured ones by 0.5 eV on average, and was about as often too wide as too narrow.", "r²SCAN+U can choose the wrong magnetic order, or give one to a crystal that really has none.", "With a U, an order of the d orbitals can distort a crystal far more than it really does."], "caution": "Some of these results are doubtful; see the notes after them.", "values": {"conductivity_W_per_m_K": 2.0, "conductivity_by_axis_W_per_m_K": {"a": 2.2, "b": 2.3, "c": 1.6}, "principal_conductivities_W_per_m_K": [1.5, 2.2, 2.3], "isotopically_pure_conductivity_W_per_m_K": 2.0, "conductivity_in_100_nm_grains_W_per_m_K": 1.7, "conductivity_by_axis_within_one_100_nm_grain_W_per_m_K": {"a": 1.9, "b": 1.9, "c": 1.4}, "frequency_below_which_heat_is_carried_in_100_nm_grains_cm-1": {"50%": 59, "90%": 188}, "percent_of_heat_by_the_lowest_three_branches_in_100_nm_grains": 60, "lattice_thermal_diffusivity_mm2_per_s": 0.9, "isochoric_heat_capacity_MJ_per_m3_K": 2.23, "heat_carriers": {"median_free_path_nm": 10, "median_speed_km_per_s": 2.3, "median_lifetime_ps": 4.0, "percent_of_heat_capacity_that_carries_half_the_heat": 1.3}, "frequency_below_which_heat_is_carried_cm-1": {"50%": 50, "90%": 168}, "percent_of_heat_by_frequency_cm-1": {"0 to 25": 19, "25 to 50": 30, "50 to 75": 17, "75 to 100": 10, "100 to 125": 6, "125 to 150": 4, "150 to 175": 3, "175 to 200": 2, "200 to 225": 1, "225 to 250": 1, "over 250": 5}, "percent_of_heat_by_branch": {"1": 23, "2": 23, "3": 20, "4": 6, "5": 5, "6": 4, "7 to 36": 19}, "modes_that_carry_the_most_heat": [{"branch": 3, "at": "q = (0, 0, 1/7)", "equivalent_wavevectors": 2, "frequency_cm-1": 22, "speed_km_per_s": 3.5, "lifetime_ps": 25, "percent_of_heat": 1.8}, {"branch": 3, "at": "q = (0, 1/11, 0)", "equivalent_wavevectors": 2, "frequency_cm-1": 32, "speed_km_per_s": 4.2, "lifetime_ps": 16, "percent_of_heat": 1.8}, {"branch": 2, "at": "q = (1/11, −1/11, 0)", "equivalent_wavevectors": 2, "frequency_cm-1": 19, "speed_km_per_s": 3.1, "lifetime_ps": 29, "percent_of_heat": 1.8}, {"branch": 2, "at": "q = (1/11, 0, 0)", "equivalent_wavevectors": 2, "frequency_cm-1": 19, "speed_km_per_s": 2.8, "lifetime_ps": 33, "percent_of_heat": 1.6}, {"branch": 3, "at": "q = (1/11, −1/11, 0)", "equivalent_wavevectors": 2, "frequency_cm-1": 35, "speed_km_per_s": 4.9, "lifetime_ps": 10, "percent_of_heat": 1.5}, {"branch": 2, "at": "q = (0, 1/11, −1/7)", "equivalent_wavevectors": 2, "frequency_cm-1": 16, "speed_km_per_s": 2.4, "lifetime_ps": 38, "percent_of_heat": 1.4}, {"branch": 1, "at": "q = (0, 1/11, −1/7)", "equivalent_wavevectors": 2, "frequency_cm-1": 15, "speed_km_per_s": 2.4, "lifetime_ps": 39, "percent_of_heat": 1.4}, {"branch": 3, "at": "q = (1/11, 0, 0)", "equivalent_wavevectors": 2, "frequency_cm-1": 34, "speed_km_per_s": 4.8, "lifetime_ps": 9.4, "percent_of_heat": 1.3}], "heat_capacity_weighted_anharmonic_linewidth_percent_of_frequency": 3.3, "cubic_forces_at_classical_thermal_displacements_percent_of_harmonic": 16, "four_phonon_percent_of_heat_carrying_phonons_scattering": 10, "tunnelling_percent_of_conductivity": 15}, "structure": {"cell": {"a": 5.038, "b": 5.061, "c": 8.101, "alpha": 108.05, "beta": 90.21, "gamma": 119.64}, "sites": [["Ba", "1a", 0, 0, 0], ["Fe", "1f", 0.5, 0, 0.5], ["Se", "2i", 0.2426, 0.4868, 0.729], ["O", "2i", 0.0949, 0.8609, 0.3303], ["O", "2i", 0.2263, 0.7608, 0.6674], ["O", "2i", 0.3161, 0.6322, 0.9476], ["O", "2i", 0.4676, 0.5615, 0.3317]], "relaxed_in": "r²SCAN+U (U = 2.5 eV on Fe)", "starting_structure": "a calculated one from the Alexandria database"}, "ground_state": {"method": "r²SCAN+U", "program": "dft", "energy_above_hull_meV_per_atom": 66, "magnetic_order": "ferromagnetic", "kind_of_order_is_decided_in_this_method": false}, "notes_on_the_results": {"notes": ["Those differ slightly, which adds to the error of any difference between the runs, and can by itself fail a check.", "The direction of the lowest principal value lies 7° from the normal to a and b.", "The conductivity would be 10% higher without four-phonon scattering, and unchanged in the relaxation-time approximation.", "Our own correction for the longest sound waves, which phono3py's mesh samples poorly, gives 10% of the conductivity.", "The grains' walls are taken to scatter every phonon. The conductivity in grains includes 0.30 W/(m K) of tunnelling, which was calculated again with the walls' scattering added to the modes' widths. The values by axis within one grain include tunnelling.", "Tunnelling isn't calculated again for the mean values without four-phonon scattering and with one isotope of each element, but is held at 0.30 W/(m K).", "By the fitted force constants, the lowest optical mode at Γ is 86 cm⁻¹, with 63% of its kinetic energy on Ba and 18% on O; and the lowest mode of the waves that double the cell, at q = (0, 1/2, 0), is 46 cm⁻¹, with 57% of its kinetic energy on Ba, 19% on Se and 16% on O. A mode can be low because its atoms are heavy, so these shares needn't show which atom is held most loosely.", "A separate calculation of its harmonic spectrum, by frozen waves, found no imaginary mode at its own wavevectors.", "The remaining notes are on the crystal's structure and ground state.", "The crystal's relaxation began in space group R-3 with 12 atoms in the primitive cell, and didn't keep that symmetry.", "The magnetic order is undecided, since the lowest states are too close to rank with confidence.", "The gap depends on the order: in r²SCAN+U and on the same k-points, another state, with opposed spins and no net moment, has a gap that is 0.07 eV wider."]}, "run_times": {"this_property": ["Drawing of randomly displaced supercells: 2 s on 4 vCPUs (AMD EPYC).", "r²SCAN+U single point, 136 runs (spin-polarised): from 13 s (36 atoms, 2×2×2 k-mesh) to 3.4 min (60 atoms, 12 k-points) on 16 vCPUs, summing to 2.3 h.", "r²SCAN+U single point, 8 runs (36 atoms, 6 k-points, spin-polarised): 57 s to 2.3 min each on 4 vCPUs (AMD EPYC), summing to 11 min.", "r²SCAN+U single point, 2 runs (60 atoms, spin-polarised): 8.1 min (4 k-points) and 28 min (2×2×2 k-mesh) on 16 vCPUs (AMD EPYC).", "PBEsol+U single point, 4 runs (12 atoms, spin-polarised): from 11 s (32 k-points, light settings) to 20 s (60 k-points) on 4 vCPUs (AMD EPYC), summing to 61 s.", "PBEsol+U search for the lowest filling of the orbitals, 2 runs (12 atoms, 18 k-points, spin-polarised, light settings): 14 to 71 s each on 4 vCPUs (AMD EPYC).", "PBEsol+U relaxation, 2 runs (12 atoms, spin-polarised): 18 s (60 k-points, 8 steps) and 32 s (256 k-points, 2 steps) on 16 vCPUs (AMD EPYC).", "PBEsol+U single point with band energies, 2 runs (12 atoms, 256 k-points, spin-polarised): 17 s (bands at 29 k-points) and 23 s (bands at 194 k-points) on 16 vCPUs (AMD EPYC).", "PBEsol+U DFPT permittivity and Born charges with their ground state (12 atoms, 108 k-points, further k-points of its own for the field's response, spin-polarised): 2.3 min on 16 vCPUs (AMD EPYC).", "phono3py and FourPhonon, phonon Boltzmann transport with three-phonon scattering and randomly sampled four-phonon processes, after a fit of force constants to given forces (12 atoms, 847 three-phonon q-points): 12 min on 16 vCPUs (AMD EPYC).", "Together these used 51 vCPU-hours."]}}